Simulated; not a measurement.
{"formula": "GaVO4", "space_group": "C2/m", "property": "electronic permittivity and Born charges", "method": {"name": "HSE06 perturbation theory, with the ions held, on the structure from r²SCAN", "program": "dft", "known_error": "In our tests of HSE06 on 19 crystals without moments, the electronic permittivity was typically 2% from the measured one, and at worst 35% too low."}, "notes": ["The indices and the reflectance, at normal incidence, hold well below the gap and above the vibrations, and the polarisability is by Clausius and Mossotti's relation. A single permittivity is a mean over directions, and the single index and the reflectance follow from the mean electronic permittivity. The principal indices are listed lowest first, and the birefringence is their spread.", "Tensors have x along a and y in the plane of a and b, and a Born tensor is that of the atom at its site's listed position, with a row for each direction of the field. An element's sites are numbered in the structure's order.", "The structure's stability wasn't tested in HSE06.", "The remaining notes are on the crystal's structure and ground state.", "In our tests on thirteen oxides of pentavalent V, the gap in r²SCAN was from 13% narrower than the measured one to 30% wider, and more often wider."], "structure": {"cell": {"a": 12.028, "b": 3.615, "c": 6.548, "beta": 107.58}, "sites": [["Ga", "4i", 0.1991, 0, 0.3076], ["V", "4i", 0.0996, 0, 0.7348], ["O", "4i", 0.0488, 0, 0.3491], ["O", "4i", 0.1366, 0, 0.9978], ["O", "4i", 0.2557, 0, 0.6515], ["O", "4i", 0.3712, 0, 0.3046]], "relaxed_in": "r²SCAN", "starting_structure": "a calculated one from the Alexandria database"}, "values": {"electronic_permittivity": 4.61, "refractive_index": 2.15, "principal_refractive_indices": [2.002, 2.155, 2.273], "birefringence": 0.272, "reflectance_below_the_gap": 0.133, "electronic_polarisability_Å3_per_formula_unit": 8.85, "electronic_permittivity_tensor": [[4.41, 0, 0.31], [0, 5.17, 0], [0.31, 0, 4.24]], "born_charges_e": [{"site": "Ga", "mean": 3.88, "tensor": [[4.3, 0, -0.24], [0, 3.16, 0], [0.21, 0, 4.18]]}, {"site": "V", "mean": 5.57, "tensor": [[4.52, 0, 1.19], [0, 7.54, 0], [0.68, 0, 4.66]]}, {"site": "O1", "mean": -2.25, "tensor": [[-3.9, 0, -0.9], [0, -1.03, 0], [-0.91, 0, -1.81]]}, {"site": "O2", "mean": -1.94, "tensor": [[-0.74, 0, -0.43], [0, -1.03, 0], [-0.08, 0, -4.04]]}, {"site": "O3", "mean": -2.43, "tensor": [[-2.65, 0, 0.37], [0, -2.56, 0], [0.07, 0, -2.07]]}, {"site": "O4", "mean": -2.84, "tensor": [[-1.53, 0, 0.02], [0, -6.08, 0], [0.03, 0, -0.91]]}]}, "ground_state": {"method": "r²SCAN", "program": "dft", "energy_above_hull_meV_per_atom": 24, "magnetic_order": "none"}, "notes_on_the_results": {"notes": ["The remaining notes are on the crystal's structure and ground state.", "The crystal lies 24 meV per atom above another structure of this formula, one built by analogy with a form of InVO₄, in space group Cmcm."]}, "run_times": {"this_property": ["HSE06 single point (12 atoms, 36 k-points): 13 s on 16 vCPUs (AMD EPYC).", "HSE06 DFPT permittivity and Born charges with their ground state (12 atoms, 36 k-points): 4.1 min on 16 vCPUs (AMD EPYC).", "Together these used 69 vCPU-minutes."]}}